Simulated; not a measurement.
{"formula": "SiSe2", "space_group": "P2_1/c", "property": "point defect", "of": {"defect": "As on Se's site", "site": ["Se", "4e", 0.4929, 0.1918, 0.7288]}, "method": {"name": "HSE06 supercell at one k-point, with the atoms held where r²SCAN+rVV10 left them after a search in PBEsol, and corrected for its size", "program": "VASP 6.6.1, with our DFT code for the band gap and the permittivities, and pydefect 0.10.1 for the correction", "known_error": "Only two deep acceptors' levels were checked, which were 0.06 and 0.13 eV deeper than measured."}, "notes": ["Only the nearest neighbours are listed, so longer bonds may be left out.", "The remaining notes are on the crystal's structure and ground state.", "The gap in r²SCAN+rVV10 is typically 20 to 30% too narrow, by our tests."], "caution": "Some of these results are doubtful; see the notes after them.", "values": {"host_band_gap_eV": 3.24, "stable_charges": [1, 0, -1], "transition_levels": [{"charges": "+1/0", "above_valence_band_eV": 0.7, "below_conduction_band_eV": 2.54}, {"charges": "0/-1", "above_valence_band_eV": 1.7, "below_conduction_band_eV": 1.54}]}, "structure": {"cell": {"a": 6.302, "b": 16.984, "c": 6.173, "beta": 100.23}, "sites": [["Si", "4e", 0.1231, 0.0644, 0.1221], ["Si", "4e", 0.3649, 0.1951, 0.3578], ["Se", "4e", 0.0084, 0.0488, 0.7524], ["Se", "4e", -0.0024, 0.6809, 0.2584], ["Se", "4e", 0.4929, 0.1918, 0.7288], ["Se", "4e", 0.4856, 0.0778, 0.2434]], "relaxed_in": "r²SCAN+rVV10", "starting_structure": "a calculated one from the Materials Cloud three-dimensional crystals database, as copied in the data set Massive Atomic Diversity"}, "ground_state": {"method": "r²SCAN+rVV10", "program": "our DFT code", "energy_above_hull_meV_per_atom": 0, "magnetic_order": "none"}, "notes_on_the_results": {"notes": ["Charges from +1 to −1 were calculated, in a supercell of 72 atoms whose images lie 9.6 Å apart. There, at one mean-value k-point, away from Γ, VASP relaxed ten defect structures with PBEsol, and then, with r²SCAN+rVV10, the best at each charge that the defect held. A relaxation stops, often at its first step in the second functional, once it is predicted to gain under 4 meV more in the first or 8 meV in the second, and that gain is counted. One that runs out of steps may have up to 50 meV left. The size correction (after Kumagai and Oba) uses a static permittivity of 5.0 to 7.2 by axis. Of three sites it is on the one that is lowest at a charge of −1, by 0.07 and 0.14 eV in PBEsol. Its other charges were started only there, and on another site its levels may differ. Of the four sites that Se has, only three were calculated.", "VASP then ran HSE06 on three of the defect's structures and on the perfect cell, with the atoms held. Those are the states that were stable in r²SCAN or might become so, and the hybrid hasn't tested any other charge. The valence-band top is the perfect cell's highest level, moved by r²SCAN's step from its k-point to the true top, and the gap of 3.2 eV is HSE06's by our DFT code.", "As the Fermi level rises through the gap, the defect's charge goes from +1 to 0, then −1. (+1/0) lies 0.70 eV above the valence-band top and 2.54 eV below the conduction-band bottom. (0/−1) lies 1.70 eV above the valence-band top and 1.54 eV below the conduction-band bottom.", "Counting from the valence-band top, the study from r²SCAN+rVV10's energies, in the same gap, has (+1/0) at 0.61 eV; (0/−1) at 1.64 eV.", "At a charge of −1, it has 2 Si at 2.27 Å, where Se had 2 Si at 2.29 Å. At a charge of 0, with one unpaired electron and 73% of the atoms' spin on one As, it has 2 Si at 2.36 Å, where Se had 2 Si at 2.29 Å. At a charge of +1, it has 2 Si at 2.38 to 2.47 Å and 1 Se at 2.59 Å, where Se had 2 Si at 2.29 Å, and lies 0.4 Å off the site, and one Se atom has moved 1.1 Å towards the defect's site.", "HSE06 often makes so wide a gap too narrow, by a few tenths of an eV or, in the widest, by over 2 eV, so levels may lie further from one edge or both than is given, and one just inside the true gap may be missed."]}, "run_times": {"this_property": ["Our DFT code, r²SCAN single point, 2 runs (24 atoms): 21 s (16 k-points) and 58 s (64 k-points) on 4 vCPUs (Intel Xeon 6975P-C).", "Our DFT code, r²SCAN single point with band energies, 4 runs (24 atoms): from 17 s (30 k-points, bands at 4 k-points) to 80 s (16 k-points, bands at 30 k-points) on 4 vCPUs, summing to 3.1 min.", "Our DFT code, HSE06 single point with band energies (24 atoms, 16 k-points, bands at 2 k-points): 3.0 min on 32 vCPUs (AMD EPYC).", "Our DFT code, r²SCAN DFPT Γ-point phonons, permittivity and Born charges with their ground state (24 atoms, 30 k-points, further k-points of its own for the field's response): 8 s on one H100 GPU.", "pydefect, finite-size charge corrections, 11 runs: 1 to 3 s each on 4 vCPUs (AMD EPYC), summing to 24 s.", "Its runs, timed or not, include those on the perfect crystal, and the semilocal search for the defect's structures."]}}